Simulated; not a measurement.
{"material": "amorphous Co₆₁Ni₂₉Ta₁₀", "nominal_atomic_percent": {"Co": 61.0, "Ni": 29.0, "Ta": 10.0}, "how_its_cells_were_made": "The learned potential PET-OMat-S 1.0 cooled 4 melts of about 100 atoms (starting temperature 1900 to 2000 K) at 15 to 47 K/ps, with its pressure corrected to DFT's, to 45% of their starting temperature, and then to 300 K in a few ps. VASP, in r²SCAN at one k-point, with collinear spin from a ferromagnetic start, then relaxed each glass's atoms and volume at 0 K. So fast a quench leaves more disorder than a real glass has, and the composition may really crystallise or unmix.", "cell": "Number 2 of 3. One cell's values scatter about the glass's.", "atoms_in_the_cell": {"Co": 62, "Ni": 29, "Ta": 10}, "structure": {"method": "A learned potential's quench, relaxed in r²SCAN by VASP.", "cubic_cell_side_angstrom": 10.527, "positions_angstrom": {"Co": [[1.81, 10.01, 3.6], [5.4, 2.08, 6.36], [0.94, 4.05, 2.69], [6.45, 8.56, 7.57], [6.0, 6.31, 6.87], [0.33, 1.46, 9.65], [6.09, 10.35, 5.84], [9.0, 1.63, 8.19], [7.52, 4.82, 7.82], [7.08, 9.01, 9.7], [2.99, 6.21, 9.97], [4.71, 9.87, 9.01], [4.58, 1.75, 8.66], [2.26, 6.98, 6.04], [7.67, 9.59, 1.34], [4.1, 9.33, 4.73], [6.59, 0.45, 8.14], [9.34, 8.34, 0.65], [2.97, 3.43, 4.31], [9.16, 7.74, 4.82], [9.94, 1.54, 5.95], [9.16, 3.75, 6.64], [5.28, 5.37, 9.72], [3.8, 10.05, 2.4], [9.36, 3.93, 1.57], [2.45, 2.35, 10.35], [0.08, 5.75, 6.11], [3.96, 0.23, 6.81], [2.11, 6.27, 1.63], [5.34, 9.06, 0.83], [4.49, 4.65, 5.62], [8.39, 0.23, 4.62], [9.29, 3.74, 9.22], [4.42, 6.86, 1.11], [5.69, 5.02, 1.63], [0.85, 7.84, 4.28], [0.62, 3.45, 5.0], [3.1, 4.09, 8.95], [6.68, 3.87, 5.76], [1.84, 5.63, 4.11], [2.45, 0.69, 8.59], [5.2, 4.0, 7.8], [4.94, 7.62, 9.33], [4.31, 8.42, 6.93], [9.52, 8.1, 8.9], [9.99, 0.14, 1.16], [1.79, 0.29, 1.07], [6.95, 2.69, 8.73], [3.83, 6.09, 7.66], [9.71, 5.77, 8.29], [0.4, 10.46, 7.67], [6.87, 7.08, 0.84], [5.35, 7.75, 3.04], [4.4, 6.98, 5.15], [6.22, 5.8, 4.1], [4.0, 5.66, 3.27], [2.38, 1.79, 2.76], [9.85, 5.21, 4.08], [8.94, 10.34, 9.6], [2.97, 7.85, 3.19], [7.65, 1.75, 6.32], [10.49, 9.86, 5.21]], "Ni": [[0.73, 9.54, 9.96], [9.65, 9.35, 3.02], [5.27, 3.64, 3.6], [4.17, 1.19, 4.41], [7.3, 4.34, 10.49], [4.87, 1.78, 2.15], [2.1, 9.32, 6.1], [10.52, 1.29, 3.5], [3.22, 2.65, 6.9], [0.19, 8.0, 6.86], [8.71, 2.07, 0.19], [2.99, 8.69, 0.33], [7.79, 7.79, 2.95], [9.04, 5.92, 0.08], [0.49, 2.29, 1.3], [7.87, 5.38, 2.53], [0.72, 7.09, 10.26], [8.09, 5.63, 5.41], [1.08, 8.6, 1.75], [1.44, 5.94, 8.17], [5.04, 3.1, 10.52], [6.98, 3.02, 1.94], [8.28, 1.1, 2.42], [6.76, 8.08, 5.16], [2.25, 4.67, 6.34], [3.94, 0.59, 0.24], [7.3, 6.72, 9.1], [6.53, 1.8, 4.15], [8.34, 7.21, 7.0]], "Ta": [[8.66, 3.07, 4.06], [3.32, 3.98, 1.58], [0.84, 4.54, 10.43], [6.24, 10.07, 3.27], [10.19, 6.53, 2.19], [2.31, 8.37, 8.44], [0.84, 3.06, 7.74], [6.48, 1.01, 0.28], [8.58, 9.71, 6.92], [1.84, 1.2, 5.52]]}}, "density": {"method": "The volume that VASP's r²SCAN gave after the learned potential's quench.", "known_error": "Against 31 measured amorphous metals it was 3% high on average, and its root-mean-square error in a change was 9%.", "g_per_cm3": 10.2}}